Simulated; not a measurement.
{"formula": "RbNpH2Br8", "space_group": "P-1", "property": "Bader charges", "method": {"name": "r²SCAN+rVV10, with Bader's analysis of the density", "program": "our DFT code", "known_error": "In our tests on over 100 crystals, our DFT code's and VASP's mean charges of an element differed by 0.01 e in the median, and by about 0.3 e at most, in perchlorates, where our DFT code's match a calculation with all the electrons."}, "notes": ["Sites are numbered by element in the order of the structure's list, and are given only where an element's atoms differ by 0.05 e or more.", "A Bader charge is not an oxidation state: in a salt it's usually smaller, and in an alloy it also counts how the atoms share the space.", "Our own script averages the atoms' charges, and gives any maximum of the density on a bond between two like atoms of a non-metal or metalloid to those atoms.", "The values leave out spin–orbit coupling.", "The remaining notes are on the crystal's structure and ground state.", "A partly filled 5f shell has several states in r²SCAN, and a calculation can end in one that is up to 0.1 eV per atom above the lowest, with another gap and another ranking of the magnetic orders.", "The ground state's moments on neptunium are the spins alone, without the orbital moments that spin–orbit coupling brings. The real moments on neptunium, and their order, may be quite different, or they may vanish.", "r²SCAN puts the filled 5f levels of neptunium too high and the empty ones too low, so the real gap may be much wider than r²SCAN's, as it was by 1.5 to 2 eV in our tests of three dioxides.", "r²SCAN+rVV10 can choose the wrong magnetic order, or give one to a crystal that really has none."], "caution": "The crystal's structure or ground state is in some doubt; see the notes after the results.", "values": {"mean_charges_e": {"Rb": 0.88, "Np": 2.14, "H": 0.19, "Br": -0.42}, "charges_of_unlike_sites_e": {"Br1": -0.5, "Br2": -0.45, "Br3": -0.54, "Br4": -0.21}, "mean_basin_volumes_Å3": {"Rb": 29.6, "Np": 18.3, "H": 5.5, "Br": 39.0}}, "structure": {"cell": {"a": 6.711, "b": 6.581, "c": 9.505, "alpha": 80.18, "beta": 75.21, "gamma": 78.04}, "sites": [["Rb", "1a", 0, 0, 0], ["Np", "1b", 0, 0, 0.5], ["H", "2i", 0.2901, 0.5525, 0.7312], ["Br", "2i", 0.2567, 0.09, 0.6462], ["Br", "2i", 0.2447, 0.6303, 0.4643], ["Br", "2i", 0.2277, 0.1613, 0.2425], ["Br", "2i", 0.2991, 0.4938, 0.8827]], "relaxed_in": "r²SCAN+rVV10", "starting_structure": "a calculated one from the Alexandria database"}, "ground_state": {"method": "r²SCAN+rVV10", "program": "our DFT code", "energy_above_hull_meV_per_atom": 43, "magnetic_order": "antiferromagnetic"}, "notes_on_the_results": {"notes": ["The basins leave out 6% of the cell, where the density is under 0.001 electrons per bohr³.", "The remaining notes are on the crystal's structure and ground state.", "The crystal's relaxation moved far from the starting structure."]}, "run_times": {"this_property": ["Our DFT code, r²SCAN+rVV10 single point with Bader charges (24 atoms, 56 k-points, spin-polarised): 1.9 min on 16 vCPUs (Intel Xeon)."]}}